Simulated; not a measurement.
{"formula": "MgTe2", "space_group": "Pa-3", "property": "surface energy and band edges", "of": {"face": "(1 1 0)", "termination": "Te, with Mg2Te2 at 1.13 Å beneath it as cut"}, "method": {"name": "r²SCAN+rVV10 on a slab, with HSE06 for the band edges that are marked so", "program": "dft", "known_error": "In our tests on ten faces, ionisation energies were on average 0.4 eV off in HSE06 and 0.8 in r²SCAN, and up to 1.1 and 1.7 too low (MgO), and seven faces' affinities 0.3 and 0.4 eV off on average, and up to 0.9 and 1.2; the surface energy is untested."}, "notes": ["The band edges are the crystal's own, and leave out the face's states in the gap.", "The cut breaks 11.4 Mg–Te (2.95 Å) bonds per nm², for the two new faces together.", "The slab is bare and stoichiometric. A learned potential (PET-OMat) chose its cut and starting positions, from which r²SCAN+rVV10 relaxed it, with its middle held. A reconstruction may have been missed.", "The values leave out spin–orbit coupling.", "The remaining notes are on the crystal's structure and ground state.", "The gap in r²SCAN+rVV10 is typically 20 to 30% too narrow, by our tests."], "values": {"surface_energy_J_per_m2": 0.62, "ionisation_energy_eV": 5.33, "electron_affinity_eV": 3.99, "ionisation_energy_hse06_eV": 5.55, "electron_affinity_hse06_eV": 3.73, "gap_at_face_eV": 1.14, "filled_surface_states_above_valence_top_eV": 0.19, "tensile_surface_stress_averaged_over_directions_N_per_m": 0.5, "outer_atoms_move_out_from_slab_middle_A": {"Te": 0.11}}, "structure": {"cell": {"a": 7.044}, "sites": [["Mg", "4a", 0, 0, 0], ["Te", "8c", 0.3868, 0.3868, 0.3868]], "relaxed_in": "r²SCAN+rVV10", "starting_structure": "a measured one from the Crystallography Open Database", "slab": {"atoms": 60, "thickness_A": 24.9, "surface_cell": {"a": 7.04, "b": 9.96, "gamma": 90.0}}}, "ground_state": {"method": "r²SCAN+rVV10", "program": "dft", "energy_above_hull_meV_per_atom": 0, "magnetic_order": "none"}, "notes_on_the_results": {"notes": ["Another cut of this face gives 0.58 J/m², as the mean of its two sides."]}, "run_times": {"this_property": ["The learned potential PET-OMat, first guess at the structure, which DFT may not use (12 atoms): 11 s on 4 vCPUs (AMD EPYC).", "The learned potential PET-OMat, screening and relaxations of candidate slabs, 3 runs (at most 128 atoms): from 60 s (1 face) to 4.8 min (8 faces) on 16 vCPUs (AMD EPYC), summing to 7.2 min.", "r²SCAN+rVV10 relaxation in a fixed cell (24 atoms, 9 k-points, cell with vacuum, 4 steps): 52 s on 4 vCPUs (AMD EPYC 9R45).", "r²SCAN+rVV10 relaxation in a fixed cell, 9 runs (cell with vacuum): from 34 s (36 atoms, 6 k-points, 4 steps) to 2.4 min (72 atoms, 6 k-points, 5 steps) on 16 vCPUs (AMD EPYC), summing to 12 min.", "r²SCAN+rVV10 single point, 6 runs: from 12 s (12 atoms, 48 k-points) to 3.5 min (48 atoms, 6 k-points, cell with vacuum) on 4 vCPUs, summing to 5.3 min.", "r²SCAN+rVV10 single point, 13 runs (cell with vacuum): from 18 s (36 atoms, 4 k-points) to 82 s (72 atoms, 6 k-points) on 16 vCPUs (AMD EPYC), summing to 9.7 min.", "r²SCAN+rVV10 single point with band energies, 5 runs (cell with vacuum): from 48 s (36 atoms, 9 k-points, bands at 16 k-points) to 3.5 min (72 atoms, 6 k-points, bands at 14 k-points) on 16 vCPUs (AMD EPYC), summing to 12 min.", "r²SCAN+rVV10 single point with band energies, 2 runs (12 atoms, bands at 1 k-point): 9 s (3×3×3 k-mesh) and 10 s (54 k-points) on 4 vCPUs (AMD EPYC).", "HSE06 single point with band energies (12 atoms, 54 k-points, bands at 1 k-point): 24 s on 16 vCPUs (AMD EPYC).", "HSE06 single point, 4 runs (cell with vacuum): from 5.1 min (24 atoms, 4 k-points) to 22 min (48 atoms, 2 k-points) on 16 vCPUs (AMD EPYC), summing to 63 min.", "HSE06 single point (48 atoms, 2 k-points, cell with vacuum): 36 min on 32 vCPUs (AMD EPYC).", "Together these used 47 vCPU-hours.", "These runs were for 5 cuts of its faces together."]}}